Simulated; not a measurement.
{"title": "Br• breaking the last Ge–Ge back bond of (*Ge)GeF₃, on Ge(100)-(2×1), with one F on each dimer atom (after 2 F₂)", "sort": "a radical's attack on the last back bond", "process": "chemical etching, by neutral molecules or atoms in a vacuum, with no ions, light or solvent", "equation": "(*Ge)GeF₃ + Br(g) → *Ge• + GeBrF₃(g)", "notation": "A star marks an atom that is bound to the rest of the solid, a dot a dangling bond, and (g) one molecule or atom in the gas.", "surface": "Ge(100)-(2×1), with one F on each dimer atom. It was made from the H-ended face, with F in place of each H. The surface had already been through (*Ge)₂(*GeF)GeF + F₂(g) → (*Ge)₂GeF₂ + *GeF₂. Then came (*Ge)₂GeF₂ + F₂(g) → (*Ge)GeF₃ + *GeF. Each earlier step gave the lowest such product that a search found, whatever its barrier. F84 also leans on Ge49, at 2.2 Å, which the site's formula leaves out.", "molecules": ["Br, bromine atom"], "series": [{"series": "A radical breaks one of a surface atom's bonds (the surface: Ge(100)-(2×1), with one F on each dimer atom; the site: 1; the bond: to *Ge (a back bond); the atom's end groups: F₃; the atom's bonds to the solid: 1; the atom that the radical attacks: the reacting one; the earlier steps: 2 × F₂)", "what_changes": "the etchant", "here": "Br"}, {"series": "A radical breaks one of a surface atom's bonds (the etchant: Br; the atom's end groups: F₃; the atom's bonds to the solid: 1; the atom that the radical attacks: the reacting one; the earlier steps: 2 × F₂; the kind of bond: one to the solid)", "what_changes": "the surface and its site", "here": "Ge(100)-(2×1), with one F on each dimer atom; site 1; (*Ge)GeF₃; bond to *Ge (a back bond)"}, {"series": "A radical breaks one of a surface atom's bonds (the etchant: Br; the surface: Ge(100)-(2×1), with one F on each dimer atom; the site: 1; the atom's end groups at first: F; the atom that the radical attacks: the reacting one; the kind of bond: one to the solid; the earlier steps' gas: F₂)", "what_changes": "the number of earlier steps on that atom", "here": "2, (*Ge)GeF₃, bond to *Ge (a back bond)"}], "method": {"slab": "The slab was cut from the bulk crystal, with 7 atomic layers and an H-capped back. The lowest 2 layers and their H are held. For this record DFT relaxed all but the 32 held atoms of the slab's 84 (Ge₅₆H₁₆F₁₂), in a periodic cell of 11.31 by 11.31 Å at 90° (1.28 nm²) that is 27.5 Å high.", "dft": "Plane-wave PAW DFT, with a cutoff of 570 eV (around which the plane waves fade out), a 2×2 mesh of k-points shifted from Γ by 0.5 and 0.5 of a step, Gaussian smearing of 0.01 eV and a dipole correction. Each gas is one molecule in a box, at the same cutoff. Structures were converged on r²SCAN+rVV10's own forces, to 0.03 eV/Å unless a doubt says otherwise, by our optimiser, in which a learned potential only chooses the next point. Each energy is then a single point with a search for lower electronic states, magnetic ones included. The values in HSE06-D3(BJ), rev-vdW-DF2 and RPBE are such single points on r²SCAN+rVV10's structures, and not those methods' own minima or saddles. RPBE has no dispersion term, so can put a state that dispersion binds, as it does a large adsorbed molecule, far too high.", "search": "Paths were searched with the potential PET-MAD (PET-MAD-S 1.6, learned from r²SCAN without spin), with D3(BJ) added. From 1 choice of reacting atoms it relaxed 96 poses with the bonds half made, tried to climb from 2 of them to saddles, and drove the bonds from 10 other starts, and found 3 paths, repeats included. 2 of the lowest paths were then tried in DFT. The record gives one that runs downhill from the gas if there is one, and otherwise the lowest, preferring those without side reactions. Each saddle has a negative curvature in DFT, and was followed down on both sides. A lower path, or another reaction altogether, may exist. Any barrier between the gas and the path's start wasn't searched for in DFT. Beside those counts, a second search from 21 new starts, with another learned potential, offered DFT one further path. Paths that begin after some other reaction were refused. That was so for 6 of the first search's tries, so another reaction may come first. The lowest product was also sought by a second search, from new starts. In a further try DFT led the etchant to the bond along 5 open lines, which PET-MAD had helped to choose. On a line, one of the etchant's atoms was held near points 0.2 Å apart while the rest relaxed roughly, and was then let go. Saddles were sought freely from the humps of any line that ended as asked. Of 5 starts, 3 gave the step's new bonds with no other change, and 2 took the etchant to another atom or bond. That gave no whole path that could be used.", "clusters": "A value “on a cluster” is the slab's in HSE06-D3(BJ), plus the named method's less HSE06-D3(BJ)'s on H12BrF4Ge6, which is cut from each structure around the reacting atoms, with H on its 12 cut bonds. A gas is its own cluster. Those runs are the DFT code's, all-electron and scalar-relativistic, with the functionals in x2c-TZVPPall with added diffuse functions, and with no counterpoise correction. Whatever the cluster leaves out, such as most of a molecule's binding by dispersion, stays the hybrid's. As a test of the cut, the change from r²SCAN+rVV10 to HSE06-D3(BJ) in the reaction energy differs by 0.10 eV between cluster and slab, or 10% of that value.", "zero_point_terms": "They are harmonic, from the vibrations of 10 atoms at and around the reacting bonds, with all the others held.", "warnings": "The optimiser's points go through the program's interface for dynamics, which can warn of a trajectory's energy whenever the search jumps to an unrelated structure. A real change of electronic state at a given structure shows against its single point, and is then listed as a doubt."}, "known_errors": ["For five abstractions of H from silanes and germane by H or Br atoms in the gas, whose measured activation energies are 0.03 to 0.22 eV, r²SCAN+rVV10 and HSE06-D3(BJ) gave no barrier, and CCSD(T) on r²SCAN+rVV10's paths was 67% too low, so all missed our mark. The highest step of one atom's removal didn't predict the measured activation energies of eight whole etches of Si and SiO₂, and missed our mark. Three of those, all by halogens or their atoms, had a stage for which no path to a stable product was found, and the other five were off by 0.8 eV on average (about 80%).", "In a random 44 steps with a whole barrier, a harder search from another seed moved that by a mean 0.04 eV (3%), and lowered no highest saddle by over 0.05 eV, but in two it found only a barrier 0.3 or 0.5 eV (5 or 48%) higher. Of eight with a partial or stray path, it lowered one by 1.05 eV (75% of those barriers' mean). Of 11 with no barrier, it gave a saddle in one. ", "Energies are electronic ones, extrapolated to no smearing, with no zero-point, thermal or entropy terms and no spin–orbit coupling. They hold for this slab and coverage, and the slab's size wasn't varied for this case.", "A surface that earlier steps prepared may not be in its lowest form. ", "The earlier steps leave the group in a pit, where its neighbours' new atoms can press on it, and its leaving relieves that strain. ", "A radical's barrier depends on the side from which it comes, and even a harder search can miss the best side. "], "doubts": ["Semilocal DFT spreads an unpaired electron too widely, which usually lowers a radical's barriers, and can remove them.", "Spin–orbit coupling is left out. It lowers a free halogen atom more than a bound one, so energies from the gas are too low, slightly for Cl and most for I.", "Some of these results are doubtful; see the notes after them."], "reacting_bonds": {"mechanism_searched": "The radical binds to the reacting Ge atom, and the bond parts. An attack on the bond's other atom is another step.", "site_and_mechanism": "directly", "bonds_to_form": ["Ge49–Br85"], "bonds_to_break": ["Ge49–Ge41"]}, "outcome": "One saddle was found on the path. The step's largest rise is from the path's end to the products apart. ", "values": [{"quantity": "barrier, for a later part of the step"}, {"quantity": "saddle's energy from the gas, for a later part of the step"}, {"quantity": "reverse barrier, for a part of the step"}, {"quantity": "largest rise", "definition": "Each method's own largest rise from one state to a later one, between the reactants and the products, among the states that it calculated. In r²SCAN+rVV10 it's from the path's end to the products apart.", "eV": {"r²SCAN+rVV10": 0.75, "HSE06-D3(BJ)": 0.65, "rev-vdW-DF2": 0.52, "RPBE": 0.0, "ωB97M-V on a cluster": 0.67}, "agreement": "The slab's 3 methods with dispersion span 0.23 eV, or 31% of r²SCAN+rVV10's value.", "zero_point_term_to_add_eV": {"r²SCAN+rVV10": -0.02}}, {"quantity": "reaction energy", "definition": "The energy of the products apart less that of the reactants apart. It's negative where the step releases energy. The surface after was relaxed from this path's end, and may not be in its lowest form.", "eV": {"r²SCAN+rVV10": -0.98, "HSE06-D3(BJ)": -1.09, "rev-vdW-DF2": -1.23, "RPBE": -2.12, "ωB97M-V on a cluster": -0.91}, "agreement": "The slab's 3 methods with dispersion agree on the sign, and span 0.25 eV, or 26% of r²SCAN+rVV10's value. RPBE, without dispersion, has the same sign as r²SCAN+rVV10.", "zero_point_term_to_add_eV": {"r²SCAN+rVV10": 0.0}}, {"quantity": "reaction energy before anything leaves", "definition": "The energy of the path's end less that of the reactants apart.", "eV": {"r²SCAN+rVV10": -1.73, "HSE06-D3(BJ)": -1.73, "rev-vdW-DF2": -1.75, "RPBE": -1.68, "ωB97M-V on a cluster": -1.58}, "agreement": "The slab's 3 methods with dispersion agree on the sign, and span 0.02 eV, or 1% of r²SCAN+rVV10's value. RPBE, without dispersion, has the same sign as r²SCAN+rVV10.", "zero_point_term_to_add_eV": {"r²SCAN+rVV10": 0.02}}, {"quantity": "desorption energy of what leaves", "definition": "The energy of the products apart less that of the path's end. It includes the surface's relaxation afterwards, and no barrier to it was searched for.", "eV": {"r²SCAN+rVV10": 0.75, "HSE06-D3(BJ)": 0.65, "rev-vdW-DF2": 0.52, "RPBE": -0.44, "ωB97M-V on a cluster": 0.67}, "agreement": "The slab's 3 methods with dispersion agree on the sign, and span 0.23 eV, or 31% of r²SCAN+rVV10's value. RPBE, without dispersion, has the opposite sign to r²SCAN+rVV10.", "zero_point_term_to_add_eV": {"r²SCAN+rVV10": -0.02}}], "notes": ["A separate search over sites and conformers found no product of this equation alone that lies more than 0.05 eV below this path's."], "states": {"about": "All of these are r²SCAN+rVV10's, unless a key names another method. An atom's number is its place in the cell, and a bonded neighbour is any atom within about 1.3 times the sum of the covalent radii, which at a saddle can be a mere contact. Energies count from the surface before the step, with any arriving gas far away. An imaginary wavenumber is from DFT's curvature along a direction that the optimiser's model gave, so its size is a lower limit. Bader's charges are left out where their basins were doubtful, and on a slab with covalent bonds between like atoms, where their signs can mislead. Löwdin's are on another scale, and are too positive by the electrons that their orbitals miss, as their mean shows. Atoms' moments are Hirshfeld's. A slab's gap and edges are those of the whole thin slab at its k-points, surface states and underside included, so they aren't the material's own. Those points omit Γ, so they can overstate even the slab's gap, and serve only to compare states. Where a molecule has no bound empty level, its LUMO is a state of its box. The dipole is the whole cell's, and is positive where its positive end is on top.", "in_order": [{"state": "the surface before the step", "is": "a minimum", "lengths_Å": {"Ge49–Ge41": 2.42}, "bonded_neighbours_Å": {"Ge41": "Ge49 2.42, Ge56 2.44, Ge36 2.45, Ge33 2.46", "Ge49": "F73 1.70, F81 1.76, F83 1.77, F84 2.23, Ge41 2.42"}, "loewdin_charges_e": {"Ge41": -0.07, "Ge49": 1.49, "mean of all atoms": 0.03}, "gap_eV": {"r²SCAN+rVV10": 1.45, "HSE06-D3(BJ)": 1.86}, "band_edges_from_the_vacuum_eV": {"r²SCAN+rVV10": {"highest_filled": -7.46, "lowest_empty": -6.01}, "HSE06-D3(BJ)": {"highest_filled": -7.78, "lowest_empty": -5.92}}, "dipole_e_Å": -1.85}, {"state": "the arriving gas", "is": "an atom of Br", "bonded_neighbours_Å": {"Br85": "none"}, "loewdin_charges_e": {"Br85": 0.01, "mean of all atoms": 0.01}, "moments_muB": {"molecule": 1.0, "Br85": 1.0}}, {"state": "the path's start", "is": "a minimum", "energy_eV": -1.3, "lengths_Å": {"Ge49–Br85": 2.3, "Ge49–Ge41": 2.92}, "bonded_neighbours_Å": {"Ge41": "Ge36 2.44, Ge56 2.45, Ge33 2.45, Ge49 2.92", "Ge49": "F73 1.70, F81 1.74, F83 1.80, F84 2.15, Br85 2.30, Ge41 2.92", "Br85": "Ge49 2.30"}, "loewdin_charges_e": {"Ge41": 0.01, "Ge49": 1.53, "Br85": -0.06, "mean of all atoms": 0.03}, "moments_muB": {"cell": 1.0, "Ge41": 0.36, "Br85": 0.11}, "gap_eV": {"r²SCAN+rVV10": 0.54, "HSE06-D3(BJ)": 0.89}, "dipole_e_Å": -1.75}, {"state": "the saddle", "is": "a saddle", "energy_eV": -1.29, "lengths_Å": {"Ge49–Br85": 2.26, "Ge49–Ge41": 3.2}, "angles_deg": {"Ge41–Ge49–Br85": 80}, "imaginary_wavenumber_per_cm": 84, "bonded_neighbours_Å": {"Ge41": "Ge36 2.44, Ge33 2.44, Ge56 2.45", "Ge49": "F73 1.70, F81 1.72, F83 1.77, Br85 2.26", "Br85": "Ge49 2.26"}, "loewdin_charges_e": {"Ge41": 0.0, "Ge49": 1.59, "Br85": -0.02, "mean of all atoms": 0.03}, "moments_muB": {"cell": 1.0, "Ge41": 0.42}, "gap_eV": {"r²SCAN+rVV10": 0.59, "HSE06-D3(BJ)": 0.94}, "dipole_e_Å": -1.63}, {"state": "the path's end", "is": "a minimum", "energy_eV": -1.73, "lengths_Å": {"Ge49–Br85": 2.23, "Ge49–Ge41": 4.23}, "bonded_neighbours_Å": {"Ge41": "Ge56 2.44, Ge36 2.45, Ge33 2.45", "Ge49": "F81 1.69, F73 1.72, F83 1.72, Br85 2.23", "Br85": "Ge49 2.23"}, "loewdin_charges_e": {"Ge41": 0.1, "Ge49": 1.67, "Br85": -0.05, "mean of all atoms": 0.03}, "moments_muB": {"cell": 1.0, "Ge41": 0.46}, "gap_eV": {"r²SCAN+rVV10": 0.74, "HSE06-D3(BJ)": 1.07}, "dipole_e_Å": -1.47, "other_bonds_since_the_reactants": "Ge49–F84 parted"}, {"state": "the surface after the step", "is": "a minimum", "bonded_neighbours_Å": {"Ge41": "Ge56 2.45, Ge36 2.45, Ge33 2.46"}, "loewdin_charges_e": {"Ge41": 0.1, "mean of all atoms": 0.03}, "moments_muB": {"cell": 1.0, "Ge41": 0.47}, "gap_eV": {"r²SCAN+rVV10": 0.73, "HSE06-D3(BJ)": 1.06}, "band_edges_from_the_vacuum_eV": {"r²SCAN+rVV10": {"highest_filled": -7.05, "lowest_empty": -6.32}, "HSE06-D3(BJ)": {"highest_filled": -7.31, "lowest_empty": -6.25}}, "dipole_e_Å": -1.68}, {"state": "the leaving gas", "is": "a molecule of GeBrF₃", "lengths_Å": {"Ge49–Br85": 2.23}, "bonded_neighbours_Å": {"Ge49": "F73 1.70, F81 1.70, F83 1.70, Br85 2.23", "Br85": "Ge49 2.23"}, "loewdin_charges_e": {"Ge49": 1.72, "Br85": -0.1, "mean of all atoms": 0.05}, "homo_lumo_gap_eV": {"r²SCAN+rVV10": 5.82, "HSE06-D3(BJ)": 6.77}}]}, "structures": {"about": "Positions in Å of the reacting groups and the atoms that hold them, with the vacuum along +z. The minima and saddles are r²SCAN+rVV10's. The slab is periodic in its plane, so two bonded atoms may be printed a cell apart.", "the path's start": "Ge33 2.81 5.66 12.69; Ge36 5.67 2.84 12.54; Ge41 4.21 4.13 14.01; Ge49 5.76 4.93 16.36; Ge56 3.31 2.25 15.29; F73 6.91 5.68 17.36; F81 5.59 3.27 16.86; F83 6.95 4.47 15.09; F84 5.85 6.63 15.05; Br85 3.74 5.81 17.01", "the saddle": "Ge33 2.82 5.63 12.69; Ge36 5.65 2.85 12.55; Ge41 4.29 4.22 14.04; Ge49 5.93 4.87 16.71; Ge56 3.36 2.31 15.27; F73 7.14 5.57 17.67; F81 5.66 3.23 17.15; F83 6.92 4.46 15.30; F84 6.04 6.74 15.26; Br85 3.96 5.88 17.19", "the path's end": "Ge33 2.81 5.64 12.67; Ge36 5.66 2.89 12.55; Ge41 4.27 4.23 14.04; Ge49 6.52 5.06 17.53; Ge56 3.34 2.33 15.27; F73 7.96 5.62 16.77; F81 6.97 4.35 18.99; F83 5.92 3.80 16.52; F84 6.11 6.05 14.84; Br85 5.00 6.66 17.80"}, "notes_on_the_results": {"doubts": ["By the path's end, Ge49–F84 parted too. The equation doesn't show that, and the energies include it.", "One of the potential's lowest adsorbed complexes reacted as DFT relaxed it, by this step or another, so there may be a way with no barrier.", "The single point of the saddle, whose energy is the one used, lies 0.16 eV below the run that made its structure, so the two are probably in different electronic states."]}, "run_times": ["r²SCAN+rVV10 relaxation, with the learned potential PET-MAD choosing the steps, 11 runs (80 to 85 atoms): 45 to 3,292 s each on 16 vCPUs (AMD EPYC, Intel Xeon).", "r²SCAN+rVV10 single point, with a search for lower electronic states, 17 runs (80 to 85 atoms): 99 to 1,344 s each on 16 vCPUs (AMD EPYC, Intel Xeon, Intel Xeon 6975P-C).", "search for the lowest product with the learned potential PET-MAD and D3(BJ), 3 runs (82 to 85 atoms): 100 to 261 s each on 16 vCPUs (AMD EPYC).", "r²SCAN+rVV10 relaxation of a molecule in the DFT code, with the learned potential PET-MAD choosing the steps, 4 runs (1 to 5 atoms): 16 to 313 s each on 8 vCPUs (AMD EPYC, AMD EPYC 9755, Intel Xeon).", "r²SCAN+rVV10 single point of a molecule in the DFT code, with a search for lower electronic states, 4 runs (1 to 5 atoms): 18 to 397 s each on 8 vCPUs (AMD EPYC, AMD EPYC 9755, Intel Xeon).", "relaxations with the learned potential PET-MAD and D3(BJ) (84 atoms): 123 s on 8 vCPUs (Intel Xeon).", "search for the step's paths with the learned potential PET-MAD and D3(BJ) (85 atoms): 1,809 s on 16 vCPUs (AMD EPYC).", "starts for a second search with the learned potential PET-MAD and D3(BJ) (85 atoms): 178 s on 8 vCPUs (AMD EPYC).", "searches for saddles and their ends with a learned potential, and not DFT (85 atoms): 45 s on one shared H100.", "single points on a second search's paths with the learned potential PET-MAD and D3(BJ) (85 atoms): 39 s on 4 vCPUs (Intel Xeon).", "r²SCAN+rVV10 search for saddles and their ends in the DFT code, with the learned potential PET-MAD choosing the steps, 3 runs (85 atoms): 6,115 to 6,702 s each on 16 vCPUs (AMD EPYC, Intel Xeon).", "first guesses at the step's saddles with the learned potential PET-MAD and D3(BJ) (85 atoms): 138 s on 16 vCPUs (Intel Xeon).", "relaxations with a learned potential, and not DFT (80 atoms): 3 s on one shared H100.", "checks of the proposed structures with the learned potential PET-MAD and D3(BJ) (85 atoms): 46 s on 8 vCPUs (AMD EPYC).", "rev-vdW-DF2 single point of a molecule in the DFT code, with a search for lower electronic states, 2 runs (1 to 5 atoms): 22 to 193 s each on 8 vCPUs (AMD EPYC 9755).", "RPBE single point of a molecule in the DFT code, with a search for lower electronic states, 2 runs (1 to 5 atoms): 11 to 119 s each on 8 vCPUs (AMD EPYC 9755, Intel Xeon).", "HSE06-D3(BJ) single point of a molecule in the DFT code, with a search for lower electronic states, 2 runs (1 to 5 atoms): 25 to 175 s each on 8 vCPUs (AMD EPYC 9755, Intel Xeon).", "rev-vdW-DF2 single point, with a search for lower electronic states (84 atoms): 139 s on 16 vCPUs (Intel Xeon 6975P-C).", "RPBE single point, with a search for lower electronic states (84 atoms): 123 s on 16 vCPUs (Intel Xeon 6975P-C).", "HSE06-D3(BJ) single point, with a search for lower electronic states (84 atoms): 35 s on one H100.", "rev-vdW-DF2 single points on 4 structures in the DFT code, with a search for lower electronic states (85 atoms): 1,015 s on 16 vCPUs (Intel Xeon 6975P-C).", "RPBE single points on 4 structures in the DFT code, with a search for lower electronic states (85 atoms): 1,548 s on 16 vCPUs (Intel Xeon Platinum 8488C).", "HSE06-D3(BJ) single points on 4 structures in the DFT code, with a search for lower electronic states (85 atoms): 106 s on one H100.", "r²SCAN+rVV10 force constants by finite differences in the DFT code, 5 runs (80 to 85 atoms): 1,410 to 5,070 s each on 16 vCPUs (Intel Xeon 6975P-C, Intel Xeon Platinum 8259CL).", "r²SCAN+rVV10 force constants by finite differences in the DFT code, 2 runs (1 to 5 atoms): 154 to 215 s each on 8 vCPUs (AMD EPYC 9755).", "search for open lines to the bond with the learned potential PET-MAD and D3(BJ) (85 atoms): 486 s on 16 vCPUs (Intel Xeon).", "r²SCAN+rVV10 search for a direct attack in the DFT code, with the learned potential PET-MAD choosing the steps, 5 runs (85 atoms): 1,944 to 6,186 s each on 16 vCPUs (AMD EPYC).", "single points of a molecule or a capped cluster in HSE06-D3(BJ), ωB97M-V, r²SCAN+rVV10, in a triple-zeta basis, in the DFT code, 7 runs (1 to 23 atoms): 3 to 74 s each on 8 vCPUs (AMD EPYC)."]}